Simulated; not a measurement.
{"series": "Core levels of the products of the adsorption of fluorinating gases on bare InP(110)", "what_changes": "the gas", "about": "These values are gathered from the members' own records, and the series may have further members that aren't given here. A pair of members is compared in the methods that have both. The methods disagree on it if two put it in opposite orders, each by more than any stated margin, and it's otherwise too close to tell if one is within that margin. Signs are counted likewise. A percentage is null where the mean size is within the margin. Agreement between methods doesn't show that they're right.", "quantities": [{"quantity": "F 1s binding energy from the clean face's vacuum level, in eV", "methods_and_checks": ["Plane-wave PAW DFT in VASP 6.6.1, as the difference of total energies with and without a core hole, corrected on a surface for the hole's periodic images. Each functional takes the same structure, which r²SCAN+rVV10 in our DFT code relaxed, mostly from a learned potential's proposal. Each element's binding energies are tied to one measured line, so the functionals' agreement on their size shows little, and it's their changes between members that test them. The runs have a frozen core, and on our test molecules r²SCAN's 2p shifts of Al, Si, P and S were on average 6 to 7% larger than all-electron PySCF's, by up to 0.6 eV, and some metals' were off by as large a share or more. A small shift whose initial- and final-state parts nearly cancel can be off by a larger one. A member with unlike atoms of an element gives the sort that its note names. Unless the quantity names an element, that atom can be of another element from one member to the next, as the one that binds comes first. Outside metals each face has its own zero, its vacuum level, so a change of binding energy between faces includes that of their potentials, and spectra wouldn't show it as it stands. Members can differ in their site and coverage, and their own records have the known errors."], "members": [{"member": "F2", "note": "1s of F, bonded to P of the surface; its sort is unchecked against measurements", "r²SCAN": 690.81, "HSE06": 690.7, "PBEsol": 690.72}, {"member": "NF3", "note": "1s of F, bonded to P of the surface; its sort is unchecked against measurements", "r²SCAN": 691.01, "HSE06": 690.87, "PBEsol": 690.87}, {"member": "SF6", "note": "1s of F, bonded to P of the surface; its sort is unchecked against measurements", "r²SCAN": 690.82, "HSE06": 690.72, "PBEsol": 690.71}, {"member": "ClF3", "note": "1s of F, bonded to 2 In of the surface; its sort is unchecked against measurements", "r²SCAN": 689.02, "HSE06": 688.86, "PBEsol": 688.9}, {"member": "XeF2", "note": "1s of F, bonded to P of the surface; its sort is unchecked against measurements", "r²SCAN": 690.8, "HSE06": 690.68, "PBEsol": 690.7}], "agreement": {"margin": 0.1, "all methods": {"on_each_member's_sign": {"agree": 5, "disagree": 0}, "on_each_pair's_order": {"agree": 7, "disagree": 0, "too_close_to_tell": 3}}, "HSE06 against r²SCAN": {"on_each_member's_sign": {"agree": 5, "disagree": 0}, "on_each_pair's_order": {"agree": 7, "disagree": 0, "too_close_to_tell": 3}, "mean_difference": -0.126, "mean_absolute_difference_as_percent_of_the_mean_size": 0.0, "mean_absolute_difference_in_changes_between_members_as_percent_of_their_mean_size": 3.7}, "PBEsol against r²SCAN": {"on_each_member's_sign": {"agree": 5, "disagree": 0}, "on_each_pair's_order": {"agree": 7, "disagree": 0, "too_close_to_tell": 3}, "mean_difference": -0.112, "mean_absolute_difference_as_percent_of_the_mean_size": 0.0, "mean_absolute_difference_in_changes_between_members_as_percent_of_their_mean_size": 3.0}}}, {"quantity": "shift of the named atom's line from the free molecule's, in eV", "methods_and_checks": ["Plane-wave PAW DFT in VASP 6.6.1, as the difference of total energies with and without a core hole, corrected on a surface for the hole's periodic images. Each functional takes the same structure, which r²SCAN+rVV10 in our DFT code relaxed, mostly from a learned potential's proposal. Each element's binding energies are tied to one measured line, so the functionals' agreement on their size shows little, and it's their changes between members that test them. The runs have a frozen core, and on our test molecules r²SCAN's 2p shifts of Al, Si, P and S were on average 6 to 7% larger than all-electron PySCF's, by up to 0.6 eV, and some metals' were off by as large a share or more. A small shift whose initial- and final-state parts nearly cancel can be off by a larger one. A member with unlike atoms of an element gives the sort that its note names. Unless the quantity names an element, that atom can be of another element from one member to the next, as the one that binds comes first. Outside metals each face has its own zero, its vacuum level, so a change of binding energy between faces includes that of their potentials, and spectra wouldn't show it as it stands. Members can differ in their site and coverage, and their own records have the known errors."], "members": [{"member": "F2", "note": "1s of F, bonded to P of the surface; counted from free F2's F bonded to F; its sort is unchecked against measurements", "r²SCAN": -5.93, "HSE06": -6.03, "PBEsol": -6.12}, {"member": "NF3", "note": "1s of F, bonded to P of the surface; counted from free NF3's F bonded to N; its sort is unchecked against measurements", "r²SCAN": -3.79, "HSE06": -3.99, "PBEsol": -3.9}, {"member": "SF6", "note": "1s of F, bonded to P of the surface; counted from free SF6's F bonded to S; its sort is unchecked against measurements", "r²SCAN": -4.06, "HSE06": -4.17, "PBEsol": -4.08}, {"member": "ClF3", "note": "2p3/2 of Cl, bonded to P and In of the surface; counted from free ClF3's Cl bonded to 3 F; its sort is unchecked against measurements", "r²SCAN": -7.88, "HSE06": -8.26, "PBEsol": -7.76}, {"member": "XeF2", "note": "1s of F, bonded to P of the surface; counted from free XeF2's F bonded to Xe; its sort is unchecked against measurements", "r²SCAN": -0.54, "HSE06": -0.54, "PBEsol": -0.76}], "agreement": {"margin": 0.1, "all methods": {"on_each_member's_sign": {"agree": 5, "disagree": 0}, "on_each_pair's_order": {"agree": 10, "disagree": 0}}, "HSE06 against r²SCAN": {"on_each_member's_sign": {"agree": 5, "disagree": 0}, "on_each_pair's_order": {"agree": 10, "disagree": 0}, "mean_difference": -0.158, "mean_absolute_difference_as_percent_of_the_mean_size": 3.6, "mean_absolute_difference_in_changes_between_members_as_percent_of_their_mean_size": 5.1}, "PBEsol against r²SCAN": {"on_each_member's_sign": {"agree": 5, "disagree": 0}, "on_each_pair's_order": {"agree": 10, "disagree": 0}, "mean_difference": -0.084, "mean_absolute_difference_as_percent_of_the_mean_size": 3.0, "mean_absolute_difference_in_changes_between_members_as_percent_of_their_mean_size": 5.1}}}, {"quantity": "shift from the substrate's own line, of a surface atom that the species has changed, in eV", "methods_and_checks": ["Plane-wave PAW DFT in VASP 6.6.1, as the difference of total energies with and without a core hole, corrected on a surface for the hole's periodic images. Each functional takes the same structure, which r²SCAN+rVV10 in our DFT code relaxed, mostly from a learned potential's proposal. Each element's binding energies are tied to one measured line, so the functionals' agreement on their size shows little, and it's their changes between members that test them. The runs have a frozen core, and on our test molecules r²SCAN's 2p shifts of Al, Si, P and S were on average 6 to 7% larger than all-electron PySCF's, by up to 0.6 eV, and some metals' were off by as large a share or more. A small shift whose initial- and final-state parts nearly cancel can be off by a larger one. A member with unlike atoms of an element gives the sort that its note names. Unless the quantity names an element, that atom can be of another element from one member to the next, as the one that binds comes first. Outside metals each face has its own zero, its vacuum level, so a change of binding energy between faces includes that of their potentials, and spectra wouldn't show it as it stands. Members can differ in their site and coverage, and their own records have the known errors."], "members": [{"member": "F2", "note": "3d5/2 of surface In bonded to 3 P, and to F of the species; its sort is unchecked against measurements", "r²SCAN": -0.2, "HSE06": -0.18, "PBEsol": -0.19}, {"member": "NF3", "note": "2p3/2 of surface P bonded to 2 F and N of the species; its sort is unchecked against measurements", "r²SCAN": 4.39, "HSE06": 4.5, "PBEsol": 3.98}, {"member": "SF6", "note": "3d5/2 of surface In bonded to 3 P, and to F of the species; its sort is unchecked against measurements", "r²SCAN": 0.2, "HSE06": 0.21, "PBEsol": 0.17}, {"member": "ClF3", "note": "3d5/2 of surface In bonded to 2 P, and to F and Cl of the species; its sort is unchecked against measurements", "r²SCAN": 0.69, "HSE06": 0.72, "PBEsol": 0.59}, {"member": "XeF2", "note": "3d5/2 of surface In bonded to 3 P, and to F of the species; its sort is unchecked against measurements", "r²SCAN": -0.19, "HSE06": -0.17, "PBEsol": -0.18}], "agreement": {"margin": 0.1, "all methods": {"on_each_member's_sign": {"agree": 5, "disagree": 0}, "on_each_pair's_order": {"agree": 9, "disagree": 0, "too_close_to_tell": 1}}, "HSE06 against r²SCAN": {"on_each_member's_sign": {"agree": 5, "disagree": 0}, "on_each_pair's_order": {"agree": 9, "disagree": 0, "too_close_to_tell": 1}, "mean_difference": 0.038, "mean_absolute_difference_as_percent_of_the_mean_size": 3.4, "mean_absolute_difference_in_changes_between_members_as_percent_of_their_mean_size": 2.1}, "PBEsol against r²SCAN": {"on_each_member's_sign": {"agree": 5, "disagree": 0}, "on_each_pair's_order": {"agree": 9, "disagree": 0, "too_close_to_tell": 1}, "mean_difference": -0.104, "mean_absolute_difference_as_percent_of_the_mean_size": 9.9, "mean_absolute_difference_in_changes_between_members_as_percent_of_their_mean_size": 9.4}}}]}